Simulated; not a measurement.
{"formula": "TiIr4Zn3", "space_group": "I4/mmm", "property": "Mössbauer parameters", "of": {"nucleus": "193Ir"}, "method": {"name": "r²SCAN", "program": "dft", "known_error": "These runs use's own PAW data, which differ from the ground state's."}, "notes": ["Spin–orbit coupling is left out, which can move the gradients at and beside Ir. In our tests it moved some heavy elements' by next to nothing, and Bi's in Bi₂Se₃ by over half."], "values": {"sites": {"Ir": {"isomer_shift_mm_per_s": -0.54, "quadrupole_splitting_mm_per_s": -0.39, "Vzz_1e21_V_per_m2": -2.48, "asymmetry": 0.28, "Vzz_axis": "at right angles to c"}}}, "structure": {"cell": {"a": 4.276, "c": 12.051}, "sites": [["Ti", "2a", 0, 0, 0], ["Ir", "8g", 0, 0.5, 0.1268], ["Zn", "2b", 0, 0, 0.5], ["Zn", "4e", 0, 0, 0.2513]], "relaxed_in": "r²SCAN", "starting_structure": "a calculated one from the Alexandria database"}, "ground_state": {"method": "r²SCAN", "program": "dft", "energy_above_hull_meV_per_atom": 31, "magnetic_order": "none"}, "notes_on_the_results": {"notes": ["The parameters are for atoms at rest. Velocities are for the γ ray of 73 keV. The splitting has the sign of eQVzz, for the ground level's tabulated quadrupole moment Q of +751 mb (Stone, IAEA, INDC(NDS)-0833, 2021).", "At Ir, a coarser mesh of k-points changes the quadrupole splitting by 0.03 mm/s.", "By Löwdin's projections in the DFT code, Ir's d orbitals hold 8.31 electrons, and dxy + dx²−y² − (dxz + dyz)/2 − dz² is −0.07, with z along the axis of Vzz. These counts move charge from anions to cations, so they compare only between sites with like neighbours, and to about 0.03 electron. A positive imbalance makes Vzz more positive, but uneven p orbitals, which aren't counted, often outweigh it.", "The isomer shift is against Ir metal, from the density at the nucleus by a straight line that is fitted to the measured shifts of 7 sites. So few sites make the known error itself unsure, and five of them are complex ions, which we calculated in salts of our own choice."]}, "run_times": {"this_property": ["r²SCAN single point with electric field gradients (8 atoms, 4,000 k-points): 26 s on 4 vCPUs (AMD EPYC).", "r²SCAN single point with electric field gradients on a coarser k-mesh as a check (8 atoms, 1,728 k-points): 29 s on 4 vCPUs (Intel Xeon).", "r²SCAN single point (8 atoms, 800 k-points): 24 s on 4 vCPUs (AMD EPYC).", "Together these used 5.3 vCPU-minutes."]}}